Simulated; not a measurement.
{"formula": "Rb2NbF7", "space_group": "C2/c", "property": "electric field gradients and quadrupole couplings", "method": {"name": "r²SCAN", "program": "dft", "known_error": "In our tests on 74 crystals, 83 quadrupole couplings of various elements lay typically 10% from the measured ones, and within 25% four times in five, though small ones can be far off."}, "notes": ["The gradients are for atoms at rest. Vzz is the tensor's principal value of largest size. A coupling is the size of eQVzz/h, for the isotope's tabulated quadrupole moment Q (Stone, IAEA, INDC(NDS)-0833, 2021). A site's number counts its element's sites in the structure's order.", "The remaining notes are on the crystal's structure and ground state.", "The gap of a halide in r²SCAN is typically 25 to 35% too narrow, by our tests."], "caution": "Some of these results are doubtful; see the notes after them.", "structure": {"cell": {"a": 14.146, "b": 6.892, "c": 9.23, "beta": 130.41}, "sites": [["Rb", "8f", 0.1756, 0.0403, 0.2545], ["Nb", "4e", 0, 0.5737, 0.25], ["F", "4e", 0, 0.8673, 0.25], ["F", "8f", 0.077, 0.3612, 0.0106], ["F", "8f", 0.106, 0.3456, 0.3897], ["F", "8f", 0.153, 0.3621, 0.7987]], "relaxed_in": "r²SCAN", "starting_structure": "a calculated one from the Alexandria database"}, "values": {"sites": {"Rb": {"Vzz_1e21_V_per_m2": 4.69, "asymmetry": 0.71, "isotope": "87Rb", "quadrupole_coupling_size_MHz": 15.2, "highest_NQR_line_MHz": 8.19}, "Nb": {"Vzz_1e21_V_per_m2": -7.37, "asymmetry": 0.99, "isotope": "93Nb", "quadrupole_coupling_size_MHz": 57.0, "highest_NQR_line_MHz": 8.7}, "F1": {"Vzz_1e21_V_per_m2": 9.21, "asymmetry": 0.02}, "F2": {"Vzz_1e21_V_per_m2": 7.79, "asymmetry": 0.52}, "F3": {"Vzz_1e21_V_per_m2": 9.14, "asymmetry": 0.41}, "F4": {"Vzz_1e21_V_per_m2": 7.92, "asymmetry": 0.43}}}, "ground_state": {"method": "r²SCAN", "program": "dft", "energy_above_hull_meV_per_atom": 25, "magnetic_order": "none"}, "notes_on_the_results": {"notes": ["By Löwdin's projections, Nb's d orbitals hold 2.63 electrons, and dxy + dx²−y² − (dxz + dyz)/2 − dz² is −0.03, with z along the axis of Vzz. These counts move charge from anions to cations, so they compare only between sites with like neighbours, and to about 0.03 electron. A positive imbalance makes Vzz more positive, but uneven p orbitals, which aren't counted, often outweigh it.", "Where the asymmetry is near 1, Vzz's sign and axis say little.", "The remaining notes are on the crystal's structure and ground state.", "The crystal's relaxation moved far from the starting structure.", "The crystal lies 25 meV per atom above another structure of this formula, one built by analogy with a form of K₂NbF₇, in space group P2_1/c."]}, "run_times": {"this_property": ["r²SCAN single point with electric field gradients (20 atoms, 135 k-points): 7 s on 16 vCPUs (AMD EPYC).", "r²SCAN single point (20 atoms, 135 k-points): 10 s on 16 vCPUs (AMD EPYC).", "Together these used 4.5 vCPU-minutes."]}}